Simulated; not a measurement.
{"formula": "C12H18N4O6U", "space_group": "P-1", "property": "magnetic ground state among collinear orders", "method": {"name": "r²SCAN+rVV10", "program": "dft", "known_error": "On compounds of Ce, Yb and the actinides in our tests, it told rightly whether a magnet has a net moment or is an antiferromagnet in 29 of 41, and gave moments to 30 of 43 that have no magnetic order. Its competing phases and elements may have used any of our builds. Put on one zero, their energies agreed within 0.13 meV per atom in nine of ten, but about one magnetic run in fifty ended in another state."}, "notes": ["The values leave out spin–orbit coupling.", "In a crystal of molecules, the gap in r²SCAN+rVV10 was typically 35 to 45% narrower than by G₀W₀ in our tests.", "With spin–orbit coupling a gap in r²SCAN+rVV10 is usually too narrow, so it needn't be nearer the real one than the gap without."], "values": {"magnetic_order": "none", "kind_of_order_is_decided_in_this_method": true, "net_moment_μB_per_formula_unit": 0.0}, "structure": {"cell": {"a": 7.297, "b": 7.767, "c": 7.859, "alpha": 106.14, "beta": 92.77, "gamma": 113.14}, "sites": [["N", "2i", 0.2493, 0.1181, 0.2874], ["N", "2i", 0.4605, 0.7733, 0.5329], ["H", "2i", 0.0837, 0.1866, 0.4957], ["H", "2i", 0.1711, 0.5623, 0.4013], ["H", "2i", 0.198, 0.5976, 0.8318], ["H", "2i", 0.1837, 0.7596, 0.5929], ["H", "2i", 0.2316, 0.801, 0.385], ["H", "2i", 0.2844, 0.7046, 0.069], ["H", "2i", 0.4331, 0.6172, 0.9289], ["H", "2i", 0.4524, 0.3291, 0.7178], ["H", "2i", 0.5101, 0.0978, 0.184], ["U", "1a", 0, 0, 0], ["C", "2i", 0.1759, 0.39, 0.9688], ["C", "2i", 0.2261, 0.1908, 0.4614], ["C", "2i", 0.2482, 0.7205, 0.474], ["C", "2i", 0.2776, 0.5898, 0.9481], ["C", "2i", 0.4059, 0.2592, 0.5745], ["C", "2i", 0.4396, 0.1409, 0.2957], ["O", "2i", 0.0484, 0.2457, 0.8406], ["O", "2i", 0.1921, 0.9514, 0.8906], ["O", "2i", 0.2201, 0.3621, 0.114]], "relaxed_in": "r²SCAN+rVV10", "starting_structure": "a measured one from the Crystallography Open Database"}, "ground_state": {"method": "r²SCAN+rVV10", "program": "dft", "energy_above_hull_meV_per_atom": 161}, "notes_on_the_results": {"notes": ["No moments survive from a start with parallel spins."]}}